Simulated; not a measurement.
{"formula": "GdCu2ScO2Se2", "space_group": "P4mm", "property": "magnetic ordering temperature, exchange couplings and magnons", "method": {"name": "r²SCAN fit to collinear orders' energies, with a classical Monte Carlo", "program": "The DFT code and UppASD 6.0.2", "known_error": "Our tests had too few crystals with such spins to give its error."}, "notes": ["The couplings are from the energies of collinear orders, with the relaxed crystal held. 14 runs were made, in cells of up to 32 atoms. The k-meshes have 24 to 40 points.", "The Curie–Weiss temperature is much rougher than an ordering temperature, and can have the wrong sign where couplings compete.", "A coupling's neighbours are the number of such pairs that an atom of its first site has, on average.", "With the same couplings, quantum spins S would have mean-field and Curie–Weiss temperatures (S + 1)/S times as large as these classical ones.", "The model leaves out the spins' dipolar energy, which matters where they order at a few kelvin.", "The remaining notes are on the crystal's structure and ground state.", "The gap in r²SCAN is typically 20 to 30% too narrow, by our tests.", "r²SCAN can choose the wrong magnetic order, or give one to a crystal that really has none."], "caution": "Some of these results are doubtful; see the notes after them.", "structure": {"cell": {"a": 3.797, "c": 8.742}, "sites": [["Gd", "1a", 0, 0, 0], ["Cu", "2c", 0.5, 0, 0.3726], ["Sc", "1b", 0.5, 0.5, 0.754], ["O", "2c", 0.5, 0, 0.8573], ["Se", "1a", 0, 0, 0.554], ["Se", "1b", 0.5, 0.5, 0.1822]], "relaxed_in": "r²SCAN", "starting_structure": "a calculated one from the Open Quantum Materials Database"}, "values": {"neel_temperature_K": 4.6, "mean_field_temperature_K": 11, "curie_weiss_temperature_K": -10, "model_keeps_the_order": true, "magnon_bandwidth_meV": 0.8, "fastest_magnon_speed_km_per_s": 0.33, "mean_spins_with_what_they_induce_μB": {"Gd": 7.0}, "chief_couplings": [{"pair": "Gd–Gd", "distance_Å": 3.8, "neighbours": 4, "spins": "opposed", "J_meV": -0.68}, {"pair": "Gd–Gd", "distance_Å": 5.37, "neighbours": 4, "spins": "parallel", "J_meV": 0.01}, {"pair": "Gd–Gd", "distance_Å": 7.59, "neighbours": 4, "spins": "parallel", "J_meV": 0.01}]}, "ground_state": {"method": "r²SCAN", "program": "dft", "energy_above_hull_meV_per_atom": 57, "magnetic_order": "antiferromagnetic"}, "notes_on_the_results": {"notes": ["They are fitted to E = −Σ J e·e over pairs of unit vectors, so a positive J favours parallel spins. There are 4 couplings, out to 8.7 Å, which take in those of longer bonds. Of the couplings, 1 is too small to tell from none, and taken as none. The fit misses the energies by 0.01 meV per spin, where those energies span 2.7 meV per spin.", "All of one atom's couplings add up to: Gd +2.79 meV. In such a sum each counts as positive where it favours this order. In the model, parallel spins lie 2.7 meV per spin above this order, with the structure held.", "In the model this order is stable against every small turn, so no spiral, canting or other order lies lower.", "In one direction its order has next to no stiffness, since its layers or chains are hardly coupled or since couplings cancel, and a lone layer or chain of such spins never quite orders. So the Monte Carlo's figure is only an estimate: the temperature at which the order spreads across the finite sample that was simulated, or across one of its layers. Whether and where the real crystal orders would depend on its anisotropy and on quantum fluctuations, which are left out.", "The magnons are from linear spin-wave theory without anisotropy. The long waves' speed in the slowest direction couldn't be settled."]}, "run_times": {"this_property": ["r²SCAN single point, 10 runs (16 atoms, spin-polarised): from 11 s (36 k-points) to 17 s (40 k-points) on 4 vCPUs (AMD EPYC), summing to 2.3 min.", "r²SCAN single point, 4 runs (32 atoms, 24 k-points, spin-polarised): 14 to 38 s each on 16 vCPUs (Intel Xeon), summing to 98 s.", "UppASD, classical Heisenberg Monte Carlo temperature scan with the model's ground state and spin waves (2 spins and 12 couplings per cell, supercells of some thousands of spins): 21 s on 16 vCPUs (Intel Xeon).", "Together these used 41 vCPU-minutes."]}}